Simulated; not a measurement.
{"formula": "TaO(PO4)", "space_group": "Cc", "property": "large polarons", "method": {"name": "r²SCAN, by Fröhlich's model and Feynman's solution of it, from the band masses, the Born charges and the vibrations at Γ", "program": "dft", "known_error": "In our tests on six simple semiconductors and halides, the electrons' coupling lay within 20% of the value that follows from measurements in five (listed by Devreese, arXiv:cond-mat/0004497) and was half of it in CuCl (whose measured phonon we took from memory), and holes, edges of d or f bands and compounds of Pb, Bi or Po weren't tested."}, "notes": ["Spin–orbit coupling is left out. Where an edge is made of the levels of Ta, other than s levels, it can change that carrier's mass severalfold, and the other values change with the mass.", "Masses are in electron masses, at the polar phonons' energy from each band edge, and α is the Fröhlich coupling. The model leaves out short-range forces, which can trap a carrier whatever its α.", "Here k is in the reciprocal vectors of the cell that is given.", "The remaining notes are on the crystal's structure and ground state.", "In a wide-gap oxide of Ti, V, Nb, Ta, Mo or W, the gap in r²SCAN is typically 0 to 15% below the measured edge of absorption, by our tests."], "caution": "The crystal's structure or ground state is in some doubt; see the notes after the results.", "structure": {"cell": {"a": 7.442, "b": 7.404, "c": 7.486, "beta": 120.39}, "sites": [["Ta", "4a", 0, 0.247, 0], ["P", "4a", 0.2432, 0.3734, 0.7435], ["O", "4a", 0.0731, 0.4941, 0.5761], ["O", "4a", 0.149, 0.2538, 0.8406], ["O", "4a", 0.2447, 0.1791, 0.2448], ["O", "4a", 0.337, 0.2547, 0.6453], ["O", "4a", 0.4144, 0.4925, 0.9125]], "relaxed_in": "r²SCAN", "starting_structure": "a calculated one from the Open Quantum Materials Database"}, "values": {"electron_frohlich_coupling": 4.05, "electron_polaron_binding_meV": 280, "electron_polaron_mass_m_e": 3.5, "hole_frohlich_coupling": 9.28, "hole_polaron_binding_meV": null, "hole_polaron_mass_m_e": null, "mean_longitudinal_polar_phonon_meV": 66}, "ground_state": {"method": "r²SCAN", "program": "dft", "energy_above_hull_meV_per_atom": 20, "magnetic_order": "none"}, "notes_on_the_results": {"notes": ["ε∞ is 3.68 and ε₀ is 54.5, and 1/ε∞ − 1/ε₀, as a mean over directions, is 0.240. The longitudinal polar modes that screen most lie between 22 and 149 meV. One mean stands for them only roughly.", "Electrons, at the zone-boundary point k = (0.5, 0.5, −0.5): the conductivity mass is 1.0, and α uses ⟨√m⟩² = 1.2. Summed over the polar modes, α is 4.05, and with a mean phonon of 65 meV the length √(ħ/2mω) is 7.1 Å. The polaron is bound by 280 meV, and its mass is 3.5. With the band's anisotropy, the coupling adds to the polaron's mass, to first order, as α = 5.21 would in a round band. By direction and band, the masses run from about 0.46 to 6.0 or more, so one mass stands for them only roughly. The band is no ellipsoid, and by a rough estimate its warping could change the polaron's mass by a tenth to a fifth. Another valley at Γ, 0.12 eV further from the gap, is left out.", "Holes, at the zone-boundary point k = (0.5, 0.5, −0.5): the conductivity mass is 4.0, and α uses ⟨√m⟩² = 5.9. Summed over the polar modes, α is 9.28, and with a mean phonon of 65 meV the length √(ħ/2mω) is 3.1 Å. The polaron is bound by 781 meV, and its mass is 920. With the band's anisotropy, the coupling adds to the polaron's mass, to first order, as α = 13.34 would in a round band. By direction and band, the masses run from about 2.4 to 520 or more, so one mass stands for them only roughly. The polaron's binding and mass count as no value, since so strongly coupled a carrier may well trap itself and hop, which a large polaron's model doesn't describe. Many carriers would lie further from the edge than the band was followed, so the conductivity mass and the polaron's mass are rough.", "Each band within 0.12 eV of an edge is calculated out to 0.4 Å⁻¹ from it, and interpolated smoothly between the calculated directions. The conductivity mass is from the carriers' mean squared speed in those bands, by Boltzmann's weights. Their kT is set to two fifths of the phonons' energy, so that a parabolic band's current would be carried at that energy.", "For the coupling and the range of masses, a band is taken as a parabola in each direction, which understates α and the polaron's mass where it flattens further out. Where it doesn't reach the phonons' energy, the parabola is fitted where it comes nearest to that, and is rough. In the coupling, a split-off band counts by its Boltzmann factor at 300 K, or is left out if it's over 0.04 eV away and flat in some direction. A polaron's mass is the conductivity mass times the factor that Feynman's whole solution gives for the ellipsoid that best fits its band.", "The remaining notes are on the crystal's structure and ground state.", "The crystal lies 20 meV per atom above another structure of this formula, one from the Materials Project in space group Pnma."]}, "run_times": {"this_property": ["r²SCAN DFPT Γ-point phonons, permittivity and Born charges with their ground state (14 atoms, 54 k-points, further k-points of its own for the field's response): 40 s on 16 vCPUs (Intel Xeon).", "r²SCAN single point with band energies (14 atoms, 54 k-points, bands at 189 k-points): 15 s on 16 vCPUs (Intel Xeon).", "r²SCAN single point with band energies, 5 runs (14 atoms, 54 k-points): from 13 s to 26 s (both of those: bands at 5 k-points) on 4 vCPUs (Intel Xeon), summing to 84 s.", "r²SCAN single point with band energies (14 atoms, 54 k-points, bands at 379 k-points): 61 s on 4 vCPUs (Intel Xeon).", "Together these used 24 vCPU-minutes."]}}